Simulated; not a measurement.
{"formula": "K2Li2TiS4", "space_group": "P4_2/mcm", "property": "spin–orbit splittings at the band edges", "method": {"name": "r²SCAN with spin–orbit coupling", "program": "dft", "known_error": "In our tests on 11 semiconductors with no atom heavier than tellurium, r²SCAN's split-off energies were typically 5% under the measured ones (in Carrier and Wei, arXiv:cond-mat/0403409), while its gaps are usually too narrow, and its spin splittings have had only one test against measurement (Sakano et al., arXiv:1205.3005)."}, "notes": ["The bands, and so the gap, were made self-consistent with spin–orbit coupling, with no atom moved.", "The crystal has an inversion, which with time reversal keeps every level twofold, so no band's spins are split.", "The remaining notes are on the crystal's structure and ground state.", "The gap in r²SCAN is typically 20 to 30% too narrow, by our tests."], "values": {"r²SCAN_gap_without_the_coupling_eV": 2.52, "r²SCAN_gap_with_the_coupling_eV": 2.52, "valence_top_at": "X", "conduction_bottom_at": "X", "valence_spin_splitting_meV": 0, "valence_spin_splitting_coefficient_α_eV_Å": 0, "conduction_spin_splitting_meV": 0, "conduction_spin_splitting_coefficient_α_eV_Å": 0}, "structure": {"cell": {"a": 5.827, "c": 12.797}, "sites": [["K", "4i", 0.2584, 0.2584, 0], ["Li", "4e", 0, 0.5, 0.25], ["Ti", "2b", 0, 0, 0.25], ["S", "8o", 0.2248, 0.2248, 0.3507]], "relaxed_in": "r²SCAN", "starting_structure": "a guess, made by putting other elements into another crystal's structure, and relaxing or resizing it with learned potentials"}, "ground_state": {"method": "r²SCAN", "program": "dft", "energy_above_hull_meV_per_atom": 0, "magnetic_order": "none"}, "notes_on_the_results": {"notes": ["Without the coupling, neither edge is a threefold level that lies clear of the other bands, so no split-off energy is given."]}, "run_times": {"this_property": ["r²SCAN+SOC single point with band energies (18 atoms, 32 k-points, with a search for the band edges over many further k-points): 13 s on 16 vCPUs (AMD EPYC)."]}}